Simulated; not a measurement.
{"title": "The residual resistivity of Ta (bcc) with B between the sites, 3.0 for each 100 of all its sites", "composition, at.%": {"Ta": 97.1, "B": 2.9}, "the perfect crystal": "Ta (bcc), Im-3m (229)", "series": ["The residual resistivity of Ta (bcc) with B between the sites", "The residual resistivity of Ta (bcc) with defects, about 3 for each 100 of all the crystal's sites", "The residual resistivity of conductors with B between the sites, about 3 for each 100 of all the crystal's sites"], "method": "The Kubo–Greenwood formula, summed by our own script on the levels and velocities of plane-wave PAW DFT in VASP 6.6.1, in r²SCAN, PBEsol and LDA, all on structures that PBEsol relaxed at 520 eV on 2×2×2 k-points. Each method has one self-consistent run on each cell, on 8 other inequivalent k-points, at 400 eV, with a Gaussian smearing of 0.1 eV and the PBE PAW datasets B and Ta. The runs have no spin, and no moments were tried. A periodic cell conducts perfectly by itself, so each one's conductivity, as a mean over directions, was summed with an added scattering rate η of 0.1 to 0.5 eV (a Lorentzian's half width), and fitted to 1/(ρ + aη) + cη. The result is the cells' mean ρ, and the extrapolation is our own. The atoms are at rest, so it leaves out phonons, as well as grain boundaries, surfaces, spin–orbit coupling and localisation beyond the cell.", "structures found by": "Three supercells of different shapes each had 200 Ta sites. In each, 6 B atoms were put at random, but at least 2.45 Å apart, on images of one place. That place is the lowest that the learned potential PET-MAD found for a lone one, by relaxing it from 3 holes and points between neighbours. Each cell was shaken and relaxed on PET-MAD, and PBEsol then relaxed its atoms and its cell. The disorder is frozen in, and wasn't annealed. We didn't calculate whether the crystal would hold so much, or would hold it in this form, so a real film may instead have other defects, clusters or a second phase.", "our tests": "We compared about 680 of our results with about 3 defects for each 100 sites, in PBEsol, with the dilute limit by another method and program, which they needn't match exactly. In hosts with ample carriers, about 530 defects with no spin gave a median of 0.99 times that limit, with four fifths between 0.78 and 1.22 times, and all between 0.3 and 2.5. Another 70 weak scatterers, whose limit is under 5 µΩ·cm, gave 0.8 to 2.3 times, and 34 that were run with spin 0.2 to 1.9. In semimetals and other hosts with few carriers, 46 gave 0.1 to 3.3 times. That leaves out the cases that we call unresolved and ten whose guests lay in another place, and no larger amount was compared. The functionals share these errors, so their spread is no bound on them.", "lab check": "This method narrowly passed its lab check on crystals. r²SCAN (or PBEsol, for three with moments) was off by a factor of 1.32 on average, where our limit for passing is 1.35, against the measured residual resistivities of 21 crystals with 2 to 26% of vacancies or solutes. It gave 0.6 to 1.3 times the measured value, but 3.5 times for one nitride whose perfect crystal is unstable. It put in the right order all ten pairs that differ only in amount, and whose measured values differ by over 20%. None had interstitials or exchanged atoms, and none was of NiAl, TiN, Ru, Mo, Rh or Ir.", "results": {"r²SCAN": {"the residual resistivity, in µΩ·cm": 17.4, "the same from each cell alone, µΩ·cm": [17.3, 18.1, 16.9], "the same from η of 0.2 to 0.6 eV, µΩ·cm": 18.1, "the same for the perfect crystal, which should give zero, µΩ·cm": 0.0, "states at the Fermi level, per eV and atom": 1.1, "the perfect crystal's states there": 1.2}, "PBEsol": {"the residual resistivity, in µΩ·cm": 17.0, "the same from each cell alone, µΩ·cm": [17.3, 17.7, 15.9], "the same from η of 0.2 to 0.6 eV, µΩ·cm": 17.7, "the same for the perfect crystal, which should give zero, µΩ·cm": 0.0, "states at the Fermi level, per eV and atom": 1.2, "the perfect crystal's states there": 1.3}, "LDA": {"the residual resistivity, in µΩ·cm": 17.0, "the same from each cell alone, µΩ·cm": [17.7, 17.5, 15.8], "the same from η of 0.2 to 0.6 eV, µΩ·cm": 17.7, "the same for the perfect crystal, which should give zero, µΩ·cm": 0.0, "states at the Fermi level, per eV and atom": 1.2, "the perfect crystal's states there": 1.3}}, "the methods' range, as % of their mean": 2, "the resistivity over the number of defects for each 100 of all the sites, µΩ·cm": {"r²SCAN": 5.8, "PBEsol": 5.7, "LDA": 5.7}, "each element's rough share of the states at the Fermi level within the atoms' spheres, in r²SCAN, %": {"Ta": 100, "B": 0}, "the relaxed cells, in PBEsol": {"density, g/cm³": 16.9, "the perfect crystal's density, g/cm³": 17.1, "swelling over the perfect crystal with as many sites, % by volume (unsure by 0.5 points or more)": 1.7, "a guest's mean number of host atoms within 1.25 times its distance from the second nearest": {"Ta": 6.0}, "the largest principal strain of any cell against the perfect crystal, at equal volumes, % (unsure by up to 2 points)": 0.5, "rms move of the atoms from their sites, Å": 0.14, "shortest and typical distance from an atom of the first element to the nearest of the second, Å": {"B–B": [3.24, 4.53], "B–Ta": [2.08, 2.1], "Ta–Ta": [2.64, 2.8]}}, "the first cell": {"vectors, Å": [[-3.3, -6.568, -13.166], [3.294, -13.124, 6.578], [-14.864, -1.647, 4.943]], "atoms, Å": [["B", -9.94, -8.13, 6.58], ["B", -8.28, -13.14, -6.6], ["B", -3.31, -16.42, 1.66], ["B", -11.58, -11.52, 3.25], ["B", -13.2, -18.07, -1.65], ["B", -6.61, -11.51, 4.94], ["Ta", -9.81, -19.74, -3.37], ["Ta", -8.21, -18.02, -4.98], ["Ta", -6.53, -16.35, -6.55], ["Ta", -6.59, -19.7, -3.29], ["Ta", -4.97, -18.07, -4.94], ["Ta", -3.35, -16.41, -6.56], ["Ta", -1.72, -14.71, -8.26], ["Ta", -1.72, -18.12, -4.9], ["Ta", -14.85, -14.71, -4.95], ["Ta", -13.3, -12.61, -6.59], ["Ta", -0.43, -16.43, -6.58], ["Ta", -13.21, -16.47, -3.23], ["Ta", -11.67, -14.82, -4.93], ["Ta", -10.39, -13.1, -6.6], ["Ta", -8.25, -11.53, -8.18], ["Ta", -6.58, -9.87, -9.86], ["Ta", -4.95, -8.23, -11.51], ["Ta", -13.22, -19.64, -0.03], ["Ta", -11.09, -18.06, -1.64], ["Ta", -9.83, -16.38, -3.37], ["Ta", -8.28, -14.72, -4.99], ["Ta", -6.18, -13.11, -6.59], ["Ta", -4.87, -11.42, -8.27], ["Ta", -3.31, -9.82, -9.88], ["Ta", -8.18, -18.03, -1.64], ["Ta", -6.61, -16.4, -3.31], ["Ta", -4.91, -14.78, -4.89], ["Ta", -3.25, -13.07, -6.59], ["Ta", -1.65, -11.43, -8.23], ["Ta", -5.01, -18.09, -1.71], ["Ta", -3.33, -16.42, -3.34], ["Ta", -1.7, -14.7, -4.91], ["Ta", 0.0, -16.4, -3.33], ["Ta", -16.55, -9.79, -6.57], ["Ta", -14.85, -8.17, -8.22], ["Ta", -14.96, -11.36, -4.87], ["Ta", -13.25, -9.72, -6.6], ["Ta", -11.5, -8.19, -8.23], ["Ta", -14.89, -14.77, -1.67], ["Ta", -13.25, -13.1, -3.31], ["Ta", -11.58, -11.33, -4.85], ["Ta", -9.89, -9.81, -6.59], ["Ta", -8.22, -8.24, -8.21], ["Ta", -6.61, -6.6, -9.87], ["Ta", -13.2, -16.46, -0.06], ["Ta", -11.52, -14.79, -1.72], ["Ta", -9.92, -13.11, -3.33], ["Ta", -8.25, -11.52, -5.01], ["Ta", -6.57, -9.84, -6.57], ["Ta", -4.96, -8.19, -8.21], ["Ta", -3.31, -6.56, -9.87], ["Ta", -11.53, -18.04, 1.64], ["Ta", -9.81, -16.35, 0.04], ["Ta", -8.22, -14.74, -1.69], ["Ta", -6.58, -13.09, -3.32], ["Ta", -4.87, -11.4, -4.89], ["Ta", -3.28, -9.79, -6.57], ["Ta", -1.66, -8.16, -8.21], ["Ta", -8.2, -18.03, 1.67], ["Ta", -6.57, -16.39, -0.01], ["Ta", -5.0, -14.69, -1.71], ["Ta", -3.27, -13.07, -3.29], ["Ta", -1.63, -11.43, -4.94], ["Ta", -3.31, -16.41, -0.44], ["Ta", -1.6, -14.72, -1.73], ["Ta", 0.0, -13.13, -3.31], ["Ta", -0.01, -16.42, -0.04], ["Ta", -14.87, -8.16, -4.91], ["Ta", -13.11, -6.6, -6.51], ["Ta", -14.87, -11.46, -1.67], ["Ta", -13.23, -9.76, -3.28], ["Ta", -11.52, -8.15, -4.93], ["Ta", -9.86, -6.57, -6.57], ["Ta", -13.28, -13.21, -0.12], ["Ta", -11.57, -11.48, -1.74], ["Ta", -9.88, -9.81, -3.3], ["Ta", -8.24, -8.19, -4.93], ["Ta", -6.6, -6.56, -6.58], ["Ta", -4.9, -4.97, -8.3], ["Ta", -13.22, -16.42, 3.26], ["Ta", -11.58, -14.78, 1.58], ["Ta", -9.85, -13.17, -0.12], ["Ta", -8.23, -11.47, -1.7], ["Ta", -6.59, -9.82, -3.29], ["Ta", -4.95, -8.17, -4.92], ["Ta", -3.29, -6.55, -6.58], ["Ta", -9.91, -16.4, 3.27], ["Ta", -8.22, -14.78, 1.62], ["Ta", -6.61, -13.1, 0.0], ["Ta", -4.95, -11.46, -1.63], ["Ta", -3.29, -9.81, -3.27], ["Ta", -1.65, -8.18, -4.93], ["Ta", -6.59, -16.39, 3.32], ["Ta", -4.91, -14.82, 1.64], ["Ta", -3.31, -13.13, -0.03], ["Ta", -1.64, -11.48, -1.65], ["Ta", -14.86, -11.49, 1.61], ["Ta", -1.69, -14.84, 1.62], ["Ta", -0.02, -13.16, -0.03], ["Ta", 1.61, -14.82, 1.62], ["Ta", -16.51, -6.55, -3.31], ["Ta", -14.87, -8.16, -1.63], ["Ta", -13.19, -6.52, -3.27], ["Ta", -13.27, -9.76, -0.08], ["Ta", -11.56, -8.16, -1.66], ["Ta", -9.9, -6.55, -3.27], ["Ta", -8.2, -4.89, -4.91], ["Ta", -13.21, -13.12, 3.26], ["Ta", -11.6, -11.5, 1.15], ["Ta", -9.86, -9.8, -0.08], ["Ta", -8.24, -8.21, -1.64], ["Ta", -6.6, -6.57, -3.25], ["Ta", -5.0, -4.9, -4.93], ["Ta", -11.61, -14.83, 4.94], ["Ta", -10.05, -13.19, 3.16], ["Ta", -8.29, -11.5, 1.62], ["Ta", -6.6, -9.86, 0.04], ["Ta", -4.96, -8.22, -1.62], ["Ta", -3.29, -6.58, -3.28], ["Ta", -1.68, -4.92, -4.93], ["Ta", -9.93, -16.44, 6.56], ["Ta", -8.28, -14.8, 4.93], ["Ta", -6.63, -13.1, 3.32], ["Ta", -4.94, -11.51, 1.66], ["Ta", -3.31, -9.86, 0.0], ["Ta", -1.64, -8.2, -1.64], ["Ta", -4.99, -14.72, 5.02], ["Ta", -3.23, -13.22, 3.25], ["Ta", -1.65, -11.52, 1.61], ["Ta", -0.02, -9.87, -0.01], ["Ta", -1.58, -14.78, 5.02], ["Ta", -0.01, -13.19, 3.28], ["Ta", 1.54, -11.62, 1.72], ["Ta", -14.88, -4.91, -1.66], ["Ta", -14.88, -8.19, 1.65], ["Ta", -13.21, -6.55, 0.0], ["Ta", -11.55, -4.9, -1.64], ["Ta", -13.2, -9.91, 3.29], ["Ta", -11.58, -8.21, 1.63], ["Ta", -9.92, -6.59, 0.03], ["Ta", -8.31, -4.99, -1.53], ["Ta", -6.6, -3.31, -2.82], ["Ta", -11.72, -11.63, 5.35], ["Ta", -10.04, -9.88, 3.22], ["Ta", -8.25, -8.22, 1.67], ["Ta", -6.6, -6.62, 0.07], ["Ta", -4.89, -5.01, -1.54], ["Ta", -3.31, -3.33, -3.26], ["Ta", -11.6, -14.87, 8.26], ["Ta", -9.97, -13.31, 6.73], ["Ta", -8.71, -11.62, 4.9], ["Ta", -6.63, -9.93, 3.32], ["Ta", -4.97, -8.22, 1.68], ["Ta", -3.3, -6.59, 0.02], ["Ta", -1.65, -4.94, -1.64], ["Ta", -8.25, -14.83, 8.23], ["Ta", -6.61, -13.12, 6.53], ["Ta", -4.52, -11.5, 4.92], ["Ta", -3.25, -9.81, 3.22], ["Ta", -1.66, -8.2, 1.62], ["Ta", 0.0, -6.56, -0.01], ["Ta", -3.24, -13.18, 6.65], ["Ta", -1.63, -11.51, 4.93], ["Ta", -0.05, -9.86, 3.28], ["Ta", -0.01, -13.18, 6.6], ["Ta", 1.54, -11.58, 4.93], ["Ta", -14.87, -4.96, 1.65], ["Ta", -13.24, -6.59, 3.28], ["Ta", -11.57, -4.94, 1.65], ["Ta", -9.92, -3.29, 0.02], ["Ta", -13.29, -9.82, 6.66], ["Ta", -11.58, -8.22, 5.01], ["Ta", -9.95, -6.57, 3.3], ["Ta", -8.27, -4.98, 1.68], ["Ta", -6.6, -3.33, 0.1], ["Ta", -11.68, -11.6, 8.38], ["Ta", -9.98, -10.21, 6.79], ["Ta", -8.41, -8.32, 4.94], ["Ta", -6.63, -6.61, 3.33], ["Ta", -4.94, -4.97, 1.71], ["Ta", -3.28, -3.33, 0.04], ["Ta", -1.64, -1.7, -1.64], ["Ta", -9.9, -13.14, 9.96], ["Ta", -8.2, -11.59, 8.3], ["Ta", -6.67, -9.93, 6.54], ["Ta", -4.96, -8.19, 4.98], ["Ta", -3.3, -6.57, 3.32], ["Ta", -1.64, -4.93, 1.65], ["Ta", 0.0, -3.3, 0.0], ["Ta", -1.58, -8.23, 4.87], ["Ta", 0.03, -6.53, 3.27], ["Ta", -13.24, -3.29, 3.3], ["Ta", -13.23, -6.53, 6.57], ["Ta", -11.67, -4.83, 4.86], ["Ta", -9.93, -3.26, 3.28], ["Ta", -8.24, -1.68, 1.66], ["Ta", -8.29, -4.79, 4.83], ["Ta", -6.59, -3.29, 3.29], ["Ta", -4.93, -1.67, 1.68], ["Ta", -3.33, -6.58, -13.14]]}, "run_times": ["relaxations with the learned potential PET-MAD, and not DFT, 5 runs (55 to 206 atoms): 24 to 129 s each on 4 vCPUs (AMD EPYC).", "PBEsol relaxation, in VASP, 8 runs (200 to 206 atoms): 419 to 4,538 s each on 32 vCPUs (AMD EPYC, Intel Xeon).", "r²SCAN single point with optical matrix elements, in VASP, 6 runs (200 to 206 atoms): 2,012 to 5,210 s each on 32 vCPUs (AMD EPYC).", "PBEsol single point with optical matrix elements, in VASP, 6 runs (200 to 206 atoms): 971 to 2,835 s each on 32 vCPUs (AMD EPYC).", "LDA single point with optical matrix elements, in VASP, 6 runs (200 to 206 atoms): 1,399 to 2,673 s each on 32 vCPUs (AMD EPYC, Intel Xeon)."]}